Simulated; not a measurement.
{"formula": "CeSn3", "space_group": "Pm-3m", "property": "the elastic constants, and the bulk, shear and Young's moduli, in a hybrid", "method": {"name": "small strains in a hybrid, starting from the crystal as relaxed in HSEsol", "program": "dft", "run_in": "HSEsol", "in_general": "The crystal is strained slightly along each independent direction, in the hybrid that relaxed it and its own magnetic order. Each cell's atoms are relaxed on a coarse k-mesh, and r²SCAN's change of stress on a fine one corrects for that, except in a magnetic or correlated insulator, or where a strain nearly closes r²SCAN's gap. The moduli are Hill's means at 0 K. The DFT code relaxes the crystal and each strained cell's atoms, and gives the stresses. Our own scripts combine them and fit the constants."}, "caution": "Some of these results are doubtful; see the notes after them.", "values": {"bulk_modulus_in_GPa": null, "shear_modulus_in_GPa": null, "Young's_modulus_in_GPa": null}, "structure": {"cell": {"a": 4.695}, "sites": [["Ce", "1a", 0, 0, 0], ["Sn", "3c", 0, 0.5, 0.5]], "relaxed_in": "HSEsol", "starting_structure": "a measured one from the Crystallography Open Database"}, "notes_on_the_results": {"notes": ["There are no reliable elastic constants in HSEsol. A strained cell lies 29.0 meV per atom higher than it would if its stress were linear in the strain, so the stresses give no reliable elastic constants. That can happen where a strain lets an open shell's orbitals or spins settle into another state, or where the crystal is near an instability.", "A linear fit to the stresses all the same gives, in GPa, C₁₁ = 85.8, C₁₂ = 57.6, C₄₄ = 38.7 (atoms relaxed under strains of about 2%, averaged over magnetic domains). Hill's mean of those gives a bulk modulus of 67.0 GPa and a shear modulus of 25.8 GPa. These numbers may be far off, and don't count as results."]}, "run_times": {"this_calculation": ["r²SCAN relaxation in a fixed cell for the elastic constants, 5 runs (8 atoms, 1,500 k-points, spin-polarised, 1 step): 87 s to 3.7 min each on 16 vCPUs, summing to 13 min.", "HSEsol relaxation in a fixed cell for the elastic constants, 5 runs (8 atoms, 54 k-points, spin-polarised, 1 step): 2.2 to 11 min each on 16 vCPUs, summing to 31 min.", "r²SCAN single point for the elastic constants, 9 runs (8 atoms, spin-polarised): from 93 s (54 k-points) to 6.7 min (108 k-points) on 4 vCPUs (Intel Xeon), summing to 35 min.", "r²SCAN single point for the elastic constants, 5 runs (8 atoms, 1,500 k-points, spin-polarised): 1.8 to 4.4 min each on 16 vCPUs, summing to 14 min.", "HSEsol single point for the elastic constants, 4 runs (8 atoms, 108 k-points, spin-polarised): 12 to 29 min each on 16 vCPUs, summing to 75 min.", "Together these used 38 vCPU-hours."]}}